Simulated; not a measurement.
{"formula": "TlMnO3", "space_group": "C2/c", "property": "magnetic ground state among collinear orders", "method": {"name": "r²SCAN+U (U = 1.7 eV on Mn)", "program": "dft", "known_error": "On oxides and halides with a U in our tests, it told rightly whether a magnet has a net moment or is an antiferromagnet in 158 of 184, missed measured ordered moments by 0.3 μB on average, and gave an order to 10 of 11 that really have none. Its competing phases and elements may have used any of our builds. Put on one zero, their energies agreed within 0.13 meV per atom in nine of ten, but about one magnetic run in fifty ended in another state."}, "notes": ["The moments are spins alone, and a site's is that within a sphere whose radius is about 0.4 of its atom's shortest bond.", "The values with spin–orbit coupling rest on a further run, with no atom moved and the spins started along c. All the others leave it out.", "Another structure of this formula, one from the Materials Project in space group P6_3cm, lies 18 meV per atom below the crystal.", "In our tests on oxides, the gap in r²SCAN with a U missed measured ones by 0.5 eV on average, and was about as often too wide as too narrow.", "With a U, an order of the d orbitals can distort a crystal far more than it really does."], "caution": "Some of these results are doubtful; see the notes after them.", "structure": {"cell": {"a": 9.124, "b": 5.721, "c": 5.529, "beta": 125.82}, "sites": [["Tl", "4e", 0, 0.2331, 0.25], ["Mn", "4c", 0.25, 0.25, 0], ["O", "4e", 0, 0.8475, 0.25], ["O", "8f", 0.2078, 0.4142, 0.2586]], "relaxed_in": "r²SCAN+U (U = 1.7 eV on Mn)", "starting_structure": "a calculated one from the Open Quantum Materials Database"}, "values": {"magnetic_order": "antiferromagnetic", "kind_of_order_is_decided_in_this_method": true, "net_moment_μB_per_formula_unit": 0.0, "site_moments_μB": {"Mn": [3.35, -3.35]}, "with_spin_orbit": {"sizes_of_spin_moments_μB": {"Mn": 3.35}}, "without_it_on_the_same_k_points": {"sizes_of_spin_moments_μB": {"Mn": 3.35}}, "list_of_orders_from_another_structure_or_filling": [{"order": "parallel spins", "energy_meV_per_magnetic_atom": 0}, {"order": "spins opposed in 1/6 of the Mn–Mn pairs at 3.86 Å and 1/3 at 5.43 Å", "energy_meV_per_magnetic_atom": 44}, {"order": "the ground state's order (spins opposed in 1/3 of the Mn–Mn pairs at 3.86 Å and 2/3 at 5.43 Å)", "energy_meV_per_magnetic_atom": 110}, {"order": "spins opposed in half of the Mn–Mn pairs at 3.86 Å and 2/3 at 5.43 Å", "energy_meV_per_magnetic_atom": 124}, {"order": "spins opposed in all of the Mn–Mn pairs at 3.86 Å and none at 5.43 Å", "energy_meV_per_magnetic_atom": 483}]}, "ground_state": {"method": "r²SCAN+U", "program": "dft", "energy_above_hull_meV_per_atom": 58}, "notes_on_the_results": {"notes": ["By their coarse meshes of k-points, the list's energies can be several meV off.", "The runs in the list of orders had another structure, spin state or filling of the orbitals than the ground state, so their energies don't measure the coupling of its spins.", "The crystal's relaxation began in space group R-3c with 10 atoms in the primitive cell, and didn't keep that symmetry.", "Spins are opposed in all of the Mn–Mn pairs at 3.70 Å and in none at 3.98 Å. The spins form alternating (100) layers, 3.7 Å apart. The pairs that O bridges at over 140° are Mn–O–Mn at 3.70 Å (146°), all opposed; and Mn–O–Mn at 3.98 Å (145°), all parallel.", "This is the lowest state found from seven collinear starts. The list's distances and energies, per Mn, are from rougher runs with fewer k-points, on the structure to which parallel spins first relaxed. With the two compared states relaxed and with the full k-points, this state lies 2.4 meV per Mn below parallel spins. The list leaves out further states, from +138 up.", "This order ends lower than in the list, after a relaxation that strains the crystal by up to 5.2% and shifts atoms by up to 0.20 Å.", "Parallel spins gain 6.2 meV per Mn by a distortion that changes the crystal's symmetry, to which an opposed order led, and the comparison allows for that.", "The electrons with a U may settle in several states, and this is the lowest that a search found in this cell. The orbitals with a U have less symmetry than the starting structure, and the atoms were free to follow."]}}